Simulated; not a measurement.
{"property": "migration barrier of a dopant or an impurity", "host": "W", "host_structure": "bcc", "guest": "Ge", "defect": "Ge on a site of W, paired with a vacancy of W", "definition": "The highest point of the lowest path that was found on which the guest can travel without end in at least one direction, counted from the defect's lowest form (a form is a relaxed local minimum). As for diffusion in equilibrium, the path needn't pass through that form, though a guest that starts there has to get out of it first. Only paths on which the vacancy stays within 4.5 Å of the guest's site count, so the path has any way that the vacancy needs round the guest as well as their exchange. It leaves out the energy to form the vacancy.", "method": "Plane-wave PAW DFT in our DFT code, on the host's r²SCAN lattice, with the supercell fixed and all atoms free. Forms were relaxed from many starts and joined by climbing-image elastic bands, in r²SCAN at 420 eV, in 128 sites with 2×2×2 k-points. In all it took 11 relaxations and 12 bands in r²SCAN. r²SCAN's barrier is from single points on the deciding structures, at 520 eV with 4×4×4 k-points. It has no spin polarisation. There is no zero-point, thermal, spin–orbit or added dispersion term.", "known_errors": "r²SCAN missed 10 measured activation energies of solutes in Cu and Al by 0.23 eV on average (at worst 0.56 too low). No other host was checked. The search can miss a lower form or path. A second one, with other random starts and twice the effort, moved 3 of 97 barriers by over 0.1 eV. VASP, on the same structures, came within 0.02 eV of 18 r²SCAN barriers of closed-shell defects in hosts with a gap, on average, and 0.11 at worst.", "migration_barrier_eV": {"r2SCAN": 2.26}, "r2SCAN_barrier_is_for_travel": "in all three dimensions", "highest_hop_in_which_the_guest_moves": {"top_over_the_lowest_form_eV": {"r2SCAN": 0.2}, "top_over_its_own_lower_end_in_r2SCAN_as_relaxed_eV": 0.21}, "diffusion_by_thermal_vacancies": {"about": "The activation energy is the formation energy, less the binding (positive if they attract), plus the migration barrier, all in r²SCAN.", "r2SCAN_vacancy_formation_eV": 3.67, "r2SCAN_binding_of_the_lowest_pair_eV": 0.64, "r2SCAN_activation_energy_eV": 5.3}, "directions": {"about": "These are r²SCAN's as relaxed, and those by extent count from form A. Directions and planes are in the conventional cell, and stand for their equivalents, which together may span more dimensions than one path does. All but the lowest had a lighter search, and so are upper bounds.", "r2SCAN_barriers_by_extent_of_travel_eV": {"in all three dimensions": 2.08}}, "path": {"about": "Structures and energies here are r²SCAN's as relaxed, before the final single points, and energies count from form A. A letter stands for all of a form's copies by symmetry, and a hop may be taken either way. Up to five of the lowest forms are listed, with those on the path. Other atoms than those named may lie well off their sites.", "forms": {"A": {"r2SCAN_energy_eV": 0.0, "is": "Ge 0.3 Å from a site of W, with a site of W empty 2.7 Å from its own. Nearest to the guest are 10 W at 2.69 to 3.03 Å and 3 W at 3.34 Å."}, "B": {"r2SCAN_energy_eV": 0.5, "is": "Ge on a site of W, with a site of W empty 3.2 Å from its own. Nearest to the guest are 8 W at 2.74 to 2.80 Å and 5 W at 3.14 to 3.21 Å."}, "C": {"r2SCAN_energy_eV": 0.6, "is": "Ge on a site of W, with a site of W empty 4.5 Å from its own. Nearest to the guest are 8 W at 2.76 to 2.78 Å and 6 W at 3.13 to 3.17 Å."}}, "hops": [{"hop": 1, "between": ["A", "B"], "largest_moves": "W by 2.7 Å", "r2SCAN_energies_along_it_eV": [0.0, 0.48, 1.64, 2.08, 1.98, 1.7, 0.89, 0.5], "is_the_highest": true}, {"hop": 2, "between": ["A", "A"], "largest_moves": "Ge by 2.1 Å", "r2SCAN_energies_along_it_eV": [0.0, 0.1, 0.21, 0.2, 0.1, 0.0]}], "a_sequence_of_hops_that_repeats": [1, 1, 2], "at_the_highest_saddle": "Nearest to the guest are 8 W at 2.66 to 2.81 Å and 5 W at 3.09 to 3.18 Å."}, "r2SCAN_as_relaxed_by_sites_in_the_supercell_eV": {"128": 2.08}, "structures": {"about": "The cells are the host's r²SCAN ones. The atoms are those within 4.5 Å of the guest, in Å from it, as r²SCAN relaxed them. The saddle needn't lie beside the lowest form.", "space_group": "Im-3m (229)", "conventional_cell_ang": [[3.169, 0.0, 0.0], [0.0, 3.169, 0.0], [0.0, 0.0, 3.169]], "supercell_ang": [[0.0, 12.676, 0.0], [12.676, 0.0, 0.0], [0.0, 0.0, -12.676]], "lowest_form": ["Ge 0.00 0.00 0.00", "W 1.43 -1.77 -1.43", "W -1.77 1.43 -1.43", "W 1.43 1.43 1.77", "W -1.76 -1.76 -1.41", "W 1.41 -1.76 1.76", "W -1.76 1.41 1.76", "W -0.17 -0.16 -2.95", "W 2.95 -0.16 0.17", "W -0.17 2.95 0.17", "W -1.75 -1.75 1.75", "W -0.18 -3.33 0.18", "W -3.33 -0.18 0.18", "W -0.18 -0.18 3.33", "W 2.98 -0.16 -2.98", "W 2.98 2.98 0.16", "W -0.16 2.98 -2.98", "W -0.18 -3.35 -2.99", "W 2.99 -3.35 0.18", "W -3.35 -0.18 -2.99", "W 2.99 -0.18 3.35", "W -3.35 2.99 0.18", "W -0.18 2.99 3.35"], "highest_saddle": ["Ge 0.00 0.00 0.00", "W 0.67 0.67 -2.48", "W 1.59 1.59 1.56", "W -1.62 1.58 1.56", "W 1.58 -1.62 1.56", "W -1.60 -1.60 1.57", "W -1.58 -1.58 -1.63", "W -1.66 1.60 -1.60", "W 1.60 -1.66 -1.60", "W 3.08 0.00 -0.08", "W 0.00 3.08 -0.08", "W -0.02 -0.02 3.13", "W -0.02 -3.18 -0.03", "W -3.18 -0.02 -0.03", "W 3.14 3.14 -0.05", "W -0.02 3.15 3.13", "W 3.15 -0.02 3.13", "W -3.18 -0.01 3.14", "W -0.01 -3.18 3.14", "W -3.17 -3.17 -0.04", "W -3.15 -0.01 -3.20", "W -0.01 -3.15 -3.20", "W -3.20 3.16 -0.03", "W 3.16 -3.20 -0.03"]}, "warnings_in_any_run_including_those_set_aside": {"cutoff_below_recommended": "The cutoff of 420 eV is below the recommended 500 eV."}, "run_times": ["a stretch of the search, which is many r²SCAN relaxations and elastic bands, in our DFT code, 2 runs (127 atoms): 3,788 to 6,517 s each on 32 vCPUs (AMD EPYC).", "r²SCAN single point, at the higher cutoff and on the finer mesh, in our DFT code, 4 runs (127 atoms): 301 to 378 s each on 16 vCPUs (AMD EPYC).", "r²SCAN single point, at the higher cutoff and on the finer mesh, in our DFT code, 4 runs (127 atoms): 415 to 553 s each on 32 vCPUs (AMD EPYC, Intel Xeon).", "r²SCAN relaxation and single point of a cell without the pair, in our DFT code, 3 runs (127 to 128 atoms): 449 to 490 s each on 16 vCPUs (AMD EPYC).", "r²SCAN relaxation and single point of a cell without the pair, in our DFT code, 3 runs (127 to 128 atoms): 595 to 663 s each on 32 vCPUs (AMD EPYC)."]}